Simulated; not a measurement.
{"formula": "La2Hf2O7", "space_group": "P2_1", "property": "pair of antisites", "of": {"defect": "Hf and La on each other's sites", "charge": 0}, "method": {"name": "r²SCAN supercell, relaxed in a fixed cell", "program": "dft", "known_error": "It wasn't checked against measurement; in our tests larger cells changed it by up to 0.52 eV, and may change it by more where the two atoms aren't neighbours or leave their sites."}, "notes": ["Two nearby atoms of unlike elements, from among Hf and La, were exchanged in a supercell of 88 atoms that repeats every 9.9 Å, and all atoms were relaxed in the fixed cell.", "Only the neutral defect was calculated, though in a crystal with a gap a charged one may cost less.", "An element's sites are numbered in the order in which the structure lists them.", "The values leave out spin–orbit coupling.", "The remaining notes are on the crystal's structure and ground state.", "The gap in r²SCAN is typically 20 to 30% too narrow, by our tests."], "structure": {"cell": {"a": 8.038, "b": 5.726, "c": 13.765, "beta": 98.4}, "sites": [["La", "2a", 0.1425, 0, 0.069], ["La", "2a", 0.2278, 0.4459, 0.4052], ["La", "2a", 0.2815, 0.9353, 0.6204], ["La", "2a", 0.3566, 0.441, 0.9014], ["Hf", "2a", 0.0294, 0.4462, 0.6141], ["Hf", "2a", 0.0769, 0.9481, 0.8173], ["Hf", "2a", 0.4163, 0.4544, 0.1792], ["Hf", "2a", 0.4729, 0.9464, 0.3836], ["O", "2a", 0.0165, 0.1322, 0.6816], ["O", "2a", 0.0485, 0.7262, 0.5167], ["O", "2a", 0.0852, 0.2183, 0.9137], ["O", "2a", 0.1184, 0.6634, 0.7219], ["O", "2a", 0.1283, 0.7259, 0.9295], ["O", "2a", 0.1753, 0.3622, 0.1986], ["O", "2a", 0.2245, 0.0196, 0.3953], ["O", "2a", 0.2712, 0.3574, 0.5849], ["O", "2a", 0.3255, 0.0446, 0.802], ["O", "2a", 0.3774, 0.7514, 0.1067], ["O", "2a", 0.4078, 0.2444, 0.0595], ["O", "2a", 0.4293, 0.6257, 0.3206], ["O", "2a", 0.461, 0.7261, 0.5182], ["O", "2a", 0.4924, 0.6596, 0.7255]], "relaxed_in": "r²SCAN", "starting_structure": "a calculated one from the Materials Project"}, "values": {"energy_to_exchange_two_nearby_atoms_eV": 2.34}, "ground_state": {"method": "r²SCAN", "program": "dft", "energy_above_hull_meV_per_atom": 40, "magnetic_order": "none"}, "notes_on_the_results": {"notes": ["The cheapest pair is Hf4–La1 (4.75 Å), whose exchange takes 2.34 eV.", "The mean distance to the atoms that were nearest to each site goes from 2.06 to 2.36 Å with La on Hf4's site (5 O, which end at 2.26 to 2.55 Å) and from 2.48 to 2.16 Å with Hf on La1's site (6 O, which end at 2.04 to 2.25 Å). The distances that shorten by 0.4 Å or more, to under 3.6 Å, are 1 Hf–O from 2.47 to 2.04 Å, 1 La–O from 3.06 to 2.59 Å, 1 La–O from 3.94 to 3.08 Å, 1 La–O from 4.01 to 3.39 Å, 1 O–O from 3.69 to 3.10 Å, 1 O–O from 4.34 to 3.46 Å and 1 more, which may include new bonds. One O atom moves by 0.7 Å.", "The crystal's gap in r²SCAN is 4.83 eV, and the swap leaves no level deep in it, and no free electrons or holes. Its filled levels lie up to about 0.1 eV above the valence band.", "One La lies 6.7 Å away, about as far as the supercell reaches, yet its bond to one O, which is 4.9 Å from the defect, goes from 2.77 to 2.62 Å. So the distortion may be that of the defect and its copies together, and a lone one's may differ. A learned potential (PET-OMat) gave DFT its first guesses, and found no other low minimum by pushing the atoms around this pair, leaving aside any in which it goes back. Also relaxed: Hf4–La3 (3.43 Å), 0.01 eV higher; Hf4–La3 (3.54 Å), 0.03 eV higher; Hf4–La2 (3.51 Å), 0.07 eV higher; Hf1–La1 (4.77 Å), 0.37 eV higher; Hf3–La1 (3.60 Å) from its first guess, 0.46 eV higher; Hf1–La2 (3.52 Å), 0.47 eV higher; Hf4–La2 (3.49 Å), 0.48 eV higher; Hf3–La1 (3.99 Å) from its first guess, 0.52 eV higher; Hf3–La1 (3.60 Å) from a pushed guess, 0.52 eV higher; Hf3–La1 (3.99 Å) from a pushed guess, 0.55 eV higher; Hf1–La3 (3.45 Å), 0.59 eV higher; Hf2–La1 (3.60 Å) from its first guess, 0.61 eV higher; and 7 more. Further pairs were relaxed only with that potential, which puts Hf3–La3 (3.40 Å), Hf3–La4 (3.71 Å), Hf2–La2 (3.63 Å) and 6 more higher, though it can misrank them, but can't rule out Hf2–La1 (3.44 Å).", "The remaining notes are on the crystal's structure and ground state.", "The crystal lies 40 meV per atom above another structure of this formula, one from the Materials Project in space group Fd-3m."]}, "run_times": {"this_property": ["The learned potential PET-OMat, relaxations of a supercell with an antisite pair (88 atoms, 27 defect positions): 2.8 min on 16 vCPUs (AMD EPYC).", "r²SCAN relaxation in a fixed cell, 21 runs (88 atoms, 9 k-points): from 72 s to 3.2 min (both of those: 6 steps) on 16 vCPUs (Intel Xeon), summing to 40 min.", "r²SCAN single point, 46 runs: from 25 s (44 atoms, 32 k-points) to 3.3 min (88 atoms, 9 k-points, spin-polarised) on 16 vCPUs (Intel Xeon), summing to 84 min.", "Together these used 34 vCPU-hours.", "Its runs, timed or not, include those on the perfect crystal."]}}